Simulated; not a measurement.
{"formula": "LiSrMnCl6", "space_group": "C2", "property": "magnetocrystalline anisotropy and orbital moments", "method": {"name": "r²SCAN with spin–orbit coupling, in the projected form, by second variation", "program": "dft", "known_error": "Our tests hardly cover such a crystal, and so don't give its error. r²SCAN has no unique form for spins that can tilt. On 60 random magnets with small cells, in the DFT code but with older PAW data and coarser k-meshes, the spin–orbit part in its multicollinear form, which we trust less, differed from the projected form's by a median of 21%, and had the other sign for 6. In the projected form, second variation came within 10% of self-consistent runs for 56 of the 58 of those that had both."}, "notes": ["These values belong to the calculated collinear order, which may well not be the real one, and another order would have others.", "The anisotropy field is 2K/M, the magnetic hardness is √(K/μ₀M²), and the bound on the energy product is for a coercivity as large as that field.", "None of the insulators with first-row d³ or high-spin d⁵ ions that we set against measurement had a measured anisotropy over 0.3 meV per magnetic atom. Where the calculated one was larger, PBE and r²SCAN have differed by as much as a factor of two or three.", "An element's sites are numbered as they come in the structure.", "The remaining notes are on the crystal's structure and ground state.", "In our tests on five chlorides and bromides, the gap in r²SCAN with a U was up to 1.5 eV too narrow.", "r²SCAN+U+rVV10 can choose the wrong magnetic order, or give one to a crystal that really has none.", "With a U, an order of the d orbitals can distort a crystal far more than it really does."], "caution": "Some of these results are doubtful; see the notes after them.", "values": {"anisotropy_constant_MJ_per_m3": 0.29, "anisotropy_energy_meV_per_magnetic_atom": 0.39, "easy_axis": "[4 0 −3]", "direction_is_clear_of_the_known_error": null, "anisotropy_field_T": 3.4, "magnetic_hardness_parameter": 2.82, "bound_on_the_energy_product_kJ_per_m3": 9, "spin_magnetisation_T": 0.21, "orbital_moments_μB": {"spins along [4 0 −3]": {"Mn": -0.008}, "spins along b": {"Mn": 0.004}}}, "structure": {"cell": {"a": 6.61, "b": 10.651, "c": 6.204, "beta": 92.86}, "sites": [["Li", "2a", 0, 0, 0], ["Sr", "2b", 0, 0.3171, 0.5], ["Mn", "2a", 0, 0.6537, 0], ["Cl", "4c", 0.129, 0.813, 0.2229], ["Cl", "4c", 0.1707, 0.5045, 0.2128], ["Cl", "4c", 0.1908, 0.1397, 0.2371]], "relaxed_in": "r²SCAN+U+rVV10 (U = 1.7 eV on Mn)", "starting_structure": "a calculated one from the Alexandria database"}, "ground_state": {"method": "r²SCAN+U+rVV10", "program": "dft", "energy_above_hull_meV_per_atom": 49, "magnetic_order": "ferromagnetic", "kind_of_order_is_decided_in_this_method": false}, "notes_on_the_results": {"notes": ["These values may be far off, even in sign, since it is an insulator whose Mn has 4 of one spin's d orbitals, and none of the other's, over 80% full.", "Spin–orbit coupling is added to the collinear state by second variation. In r²SCAN the spin moments within atomic spheres are Mn 3.67, Cl3 0.05 μB. This calculation leaves out the U, so its moments and gap differ from the ground state's. Without spin–orbit coupling, and on a rough k-mesh, the gap is about 0.7 eV.", "The easiest direction comes out as [4 0 −3]. Spins along b cost 0.395 meV per magnetic atom more, and along [0.68 0 1], the hardest, 0.397. The barrier between the first two is K = 0.290 MJ/m³, to within about 0.001 from the k-points and their smearing.", "In meV per magnetic atom, the energy along b less that along [4 0 −3] is made of +0.389 from spin–orbit coupling in second variation and +0.006 from the dipolar fields between the atoms (without a sample's shape). Half the change in each element's spin–orbit energy is Li +0.000, Sr +0.002, Mn +0.480, Cl −0.090. That splits what two elements cause together equally between them, and would add up to the first part if second order were exact.", "Orbital moments are means over a site's atoms, projected on orthogonalised (Löwdin) atomic orbitals, in second variation, and positive where parallel to the atom's spin.", "The dipolar part is summed over the spin density of the run without spin–orbit coupling. It leaves out each atom's field on itself, taking an atom to be all the points that lie nearest to it. With touching spheres as the atoms, it would be +0.010 meV per magnetic atom, in place of +0.006.", "In its projected form, r²SCAN sees the spin density only along the direction that is being tested, so a tilt of the spins away from that direction has no exchange field.", "The finest k-mesh has 640 points, with a smearing of 0.05 eV. The directions are compared by their free energies at that smearing. The PAW data and the cutoff, of 528 eV, are the defaults of the DFT code.", "The anisotropy is for 0 K, and includes the dipolar energy. We haven't tested the orbital moments against measurements. The anisotropy belongs to the distorted crystal, and can be quite different in space group P312, with which the relaxation began.", "The remaining notes are on the crystal's structure and ground state.", "The crystal's relaxation began in space group P312 with 9 atoms in the primitive cell, and didn't keep that symmetry.", "The magnetic order is undecided, since the lowest states are too close to rank with confidence.", "The gap depends on the order: in r²SCAN+U+rVV10 and on the same k-points, another state, with opposed spins and no net moment, has a gap that is 0.14 eV wider."]}, "run_times": {"this_property": ["r²SCAN single point (9 atoms, 80 k-points, spin-polarised): 53 s on 4 vCPUs (Intel Xeon).", "NumPy and SciPy, dipolar sum over the spin density: 14 s on 4 vCPUs (Intel Xeon).", "r²SCAN single point with force-theorem magnetic anisotropy, continued from the converged state (9 atoms, 80 k-points, 640-point k-mesh for the non-self-consistent bands, spin-polarised): 6.8 min on 4 vCPUs (Intel Xeon).", "Together these used 32 vCPU-minutes."]}}